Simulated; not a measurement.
{"film": "amorphous In–Ga oxide (In:Ga = 1:2)", "defect": "an added water molecule", "method": "Plane-wave PAW DFT in our DFT code, at the one k-point (¼, ¼, ¼) and at the film's own fixed lattice. r²SCAN found the structures, with the middle of a smooth cutoff at 330 eV in the searches and then at 540 eV. HSE06, DD-PBE0 and HISS are single points at those structures, at 510 eV. DD-PBE0 has 1/ε∞ = 0.284 of exact exchange, by the film's calculated ε∞, and HISS is a double range-separated hybrid. An even number of electrons was relaxed without spin, and then tested for a lower magnetic state in r²SCAN, but not in the hybrids. \"HSE06, relaxed\" is no single point, but has each structure converged again in HSE06. At each charge DFT relaxed starting structures about the site. Where a first round of those gave a form of the wanted sort, with an even number of electrons, a learned potential proposed more. The lowest form of that sort was taken, which needn't be the lowest in the cell. Where hops were searched, it then settled, step by step, into any lower minimum that it reaches with its charge kept, either over less than 0.2 eV or, if that minimum is no hop away, by a way no higher than its lowest hop. The film wasn't annealed about it. Only the neutral molecule was searched, whole or split into two hydroxyls. For those, each H in turn was also tried on every O within 6 Å of the chosen one, so they needn't be neighbours. The first starts lay within about 3.5 Å of the chosen O, and were followed wherever they relaxed to. No dispersion correction was added, which would lower a molecule's energy in the film. Its turning and rattling are treated as harmonic vibrations, which is crude in a wide void. A formation energy counts from the free molecule at rest. A site that has no such form, as one that traps nothing, has no value. Two sites that lead to one form count once. Each quantity is over the sites that have it in all the methods shown, if there are at least four, and a method that lacks over a fifth of its sites isn't shown. Any groups are by the metals about the defect's anion, or for a level or a filling about the O that was taken out.", "film's_making": "The film is modelled by 8 cubic, periodic and stoichiometric cells of 180 atoms, with no surface and no hydrogen of their own. A learned potential cooled each from a melt, at 10 K/ps from 1,900 to 700 K, at no pressure. r²SCAN relaxed the cells to zero pressure, though a cube keeps a shear stress of about 1 GPa, and aged them: it put a vacancy (neutral, and +2) or a proton at each O, or a hydride beside each metal atom, relaxed, undid that and relaxed again, and kept any form that was over 0.04 eV lower with no O–O or metal–metal bond. A wider search can still find lower ones. A sputtered or ALD film isn't made so, and its structure may differ.", "known_errors": {"levels": "At 30 sites of ten such defects in three compositions, r²SCAN's search was repeated with up to twice the starts and other random shakes. Of their 55 forms, 51 kept their energy within 0.05 eV. The other four differed by 0.3 to 0.5 eV (20 to 35% of r²SCAN's mean gap), two each way, so a search can miss a lower form. In cells four times as large, relaxed again in r²SCAN at the lower cutoff and with no new search, 55 formation energies moved by 0.13 eV, and 39 levels by 0.12 (root mean squares; both about 9% of that gap). Those of charged added O, of two holes and of two trapped electrons moved by up to 0.5. At the same structures, 16 r²SCAN levels differed in VASP by 0.04 eV, and 47 formation energies by 0.08 (root mean squares; 3 and 6% of that gap)."}, "lab_check": {"levels": "No energy or level of this defect in an amorphous film was compared with a measurement, so those and their trends with composition are unchecked. In crystals, the enthalpies of making Zn(OH)₂, GaOOH and In(OH)₃ from their metals' oxides and water vapour were compared with measured ones, at 298 K and with r²SCAN's harmonic modes. HSE06's were 20% off (0.14 eV for each H₂O; a root mean square), within our bar of 0.2 eV, DD-PBE0's 19%, HISS's 18% and r²SCAN's 6%. HSE06's changes between metals were off by 97% of the measured changes (0.2 eV), which misses our bar of 50%, mostly as it binds GaOOH's water too weakly. The other hybrids' were about as far off, and r²SCAN's by 25%."}, "density_g/cm³": 5.82, "sites": "8 in 8 cells, each an O that was chosen beside its cell's widest void", "mean_gap_eV": {"r²SCAN": 1.85, "HSE06": 2.92, "DD-PBE0": 3.95, "HISS": 3.9, "HSE06, relaxed": 2.97}, "the formation energy at charge 0, as two hydroxyls, in eV": {"sites": 8, "mean": {"r²SCAN": -1.12, "HSE06": -0.77, "DD-PBE0": -0.81, "HISS": -0.87, "HSE06, relaxed": -0.78}, "standard_deviation": {"r²SCAN": 0.47, "HSE06": 0.49, "DD-PBE0": 0.5, "HISS": 0.55, "HSE06, relaxed": 0.47}, "least": {"r²SCAN": -1.87, "HSE06": -1.56, "DD-PBE0": -1.63, "HISS": -1.81, "HSE06, relaxed": -1.55}, "most": {"r²SCAN": -0.45, "HSE06": -0.05, "DD-PBE0": -0.07, "HISS": -0.09, "HSE06, relaxed": -0.13}}, "the formation energy at charge 0, as a whole molecule, in eV": {"sites": 7, "mean": {"r²SCAN": -0.28, "HSE06": 0.04, "DD-PBE0": 0.0, "HISS": -0.07, "HSE06, relaxed": 0.04}, "standard_deviation": {"r²SCAN": 0.33, "HSE06": 0.33, "DD-PBE0": 0.32, "HISS": 0.33, "HSE06, relaxed": 0.33}, "least": {"r²SCAN": -0.82, "HSE06": -0.49, "DD-PBE0": -0.52, "HISS": -0.59, "HSE06, relaxed": -0.49}, "most": {"r²SCAN": 0.21, "HSE06": 0.46, "DD-PBE0": 0.39, "HISS": 0.26, "HSE06, relaxed": 0.46}}, "the energy of the lowest two hydroxyls over the lowest whole molecule's, in eV": {"sites": 7, "mean": {"r²SCAN": -0.82, "HSE06": -0.79, "DD-PBE0": -0.79, "HISS": -0.79, "HSE06, relaxed": -0.8}, "standard_deviation": {"r²SCAN": 0.52, "HSE06": 0.52, "DD-PBE0": 0.52, "HISS": 0.52, "HSE06, relaxed": 0.49}, "least": {"r²SCAN": -1.35, "HSE06": -1.39, "DD-PBE0": -1.42, "HISS": -1.53, "HSE06, relaxed": -1.38}, "most": {"r²SCAN": -0.09, "HSE06": -0.15, "DD-PBE0": -0.15, "HISS": -0.1, "HSE06, relaxed": -0.2}}}